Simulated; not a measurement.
{"formula": "Be2Si2AsP3", "space_group": "C2", "property": "band gap under pressure", "method": {"name": "r²SCAN, from cells of slightly less and more volume with the shape and atoms relaxed, at 0 K", "program": "dft", "known_error": "In our tests of r²SCAN on nine mostly stiff crystals without moments, the gap's dE/d ln V was on average 1.0 eV from the measured one and its dE/dP 7 meV per GPa, though a soft crystal's error per GPa can be many times that."}, "notes": ["The remaining notes are on the crystal's structure and ground state.", "The gap in r²SCAN is typically 20 to 30% too narrow, by our tests."], "values": {"gap_slope_with_pressure_meV_per_GPa": -26.1, "gap_slope_with_log_volume_eV": 2.49, "least_direct_gap_slope_with_log_volume_eV": 2.44, "hydrostatic_bulk_modulus_GPa": 95.6}, "structure": {"cell": {"a": 11.519, "b": 5.168, "c": 5.173, "beta": 116.53}, "sites": [["Be", "4c", 0.128, 0, 0.8702], ["Si", "4c", 0.1268, 0.4868, 0.3824], ["As", "2a", 0, 0.761, 0], ["P", "2b", 0, 0.2283, 0.5], ["P", "4c", 0.25, 0.2424, 0.2379]], "relaxed_in": "r²SCAN", "starting_structure": "a calculated one from the Open Quantum Materials Database"}, "ground_state": {"method": "r²SCAN", "program": "dft", "energy_above_hull_meV_per_atom": 4, "band_gap_eV": 1.29, "magnetic_order": "none"}, "notes_on_the_results": {"notes": ["With 2% less and more volume (steps of 0.02 in ln V), and the shape and atoms relaxed, the pressure changes by +1.99 and −1.84 GPa, which is a bulk modulus of 95.6 GPa. Each 1% of volume changes a by 0.33%, b by 0.33% and c by 0.34%, and the angles too.", "The r²SCAN gap changes by −52 meV when squeezed and by +48 meV when stretched, so dE/d ln V is 2.49 eV and dE/dP is −26.1 meV per GPa.", "The least direct gap changes by −50 meV when squeezed and by +47 meV when stretched, so its dE/d ln V is 2.44 eV and its dE/dP is −25.5 meV per GPa."]}, "run_times": {"this_property": ["r²SCAN relaxation in a fixed cell, 7 runs (8 atoms, 245 k-points): from 4 s (1 step) to 16 s (4 steps) on 16 vCPUs, summing to 58 s.", "r²SCAN single point with band energies, 3 runs (8 atoms): from 6 s to 7 s (both of those: 75 k-points, bands at 42 k-points) on 4 vCPUs (AMD EPYC), summing to 19 s.", "Together these used 17 vCPU-minutes."]}}